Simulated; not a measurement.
{"material": "amorphous SiO₂/largely crystalline HfO₂ with an oxide layer of 75% P and 25% Ba", "family": "dipole layers between amorphous silica and largely crystalline hafnia", "design": {"dopant": "P", "codopant": "Ba", "share": 25}, "added_cations_1e14_per_cm2": {"Ba": 1.81, "P": 5.44}, "method": "Learned potentials made this structure. NEP89 quenched the two films, and PET-MAD relaxed them, and then, with every mass set to 25 u, melted the middle of the stack at 5000 K, held it at 3200 K for 4.5 ps, cooled it to 1400 K in 9 ps and then to 100 K, and relaxed it. r²SCAN at 500 eV (PAW, Γ point, dipole correction) then relaxed it for up to 12 steps, towards 0.12 eV/Å. Atoms tagged 0 stayed where the potentials put them, and those tagged 2 moved as one body. The undoped stacks' and crystalline oxides' values were calculated beforehand in the DFT code, with the same PAW files. A threshold shift is the vacuum step of a blank, which is the same stack with a layer of HfO₂, less this stack's. In trials with P alone, no chain of bonds joined the silica to the hafnia in 3 of 16 cells. The shift of such a cell is that of two separate faces with the oxide between them, and not of a bonded gate stack.", "check_against_measurements": "This method missed its check: for six elements, differences between mean shifts were 0.32 V off, where 0.25 was allowed and predicting no change gives 0.44. That supports a large change's direction, and not its size. The other quantities are unchecked. No measured shift was compared for Ba. No measured shift was compared for P.", "limits": "There is no silicon channel, gate metal or fixed charge, and the layer was put at the interface by hand. The potentials have no explicit long-range electrostatics. PET-MAD's energies favour large dipoles more than r²SCAN's do, so it probably exaggerates differences between layers. The slab's free faces can set its gap. The melt's height is fixed by an assumed volume for each oxide, which the added thickness mostly repeats.", "note": "This is one small glass. Its step scatters from glass to glass by 0.6 to 1.2 V, depending on the layer, so only the mean of many is a prediction. A state's shares are as the DFT code divides it among the atoms, and another division would give other shares.", "zero_of_the_shifts": "The blank only adds HfO₂ to HfO₂, which should shift nothing, yet its vacuum step lies 0.26 ± 0.05 V from that of the stack with no layer, for an unknown cause. So the zero of these shifts is unsure by about that much, and those from the blank were mostly more negative than the measured ones.", "threshold_shift_of_all_cells_V": {"mean": -0.817, "standard_error": 0.097, "cells": 127, "mean_from_the_stack_with_no_layer": -0.553}, "r2SCAN": {"vacuum_step_hafnia_less_silica_eV": -0.154, "slab_gap_eV": 3.975, "highest_filled_state_shares": {"Si": 0.05, "O": 0.95, "Hf": 0.0, "P": 0.0, "Ba": 0.01}, "lowest_empty_state_shares": {"Si": 0.01, "O": 0.45, "Hf": 0.53, "P": 0.01, "Ba": 0.01}, "threshold_shift_V": -0.807, "largest_force_left_eV_per_angstrom": 0.097, "dopants": {"Ba": {"effective_coordination_number": 6.46, "oxygen_bond_angstrom": 2.751, "share_of_its_oxygens_on_Si": 0.21, "share_of_its_oxygens_on_Hf": 0.57}, "P": {"effective_coordination_number": 3.87, "oxygen_bond_angstrom": 1.536, "share_of_its_oxygens_on_Si": 0.27, "share_of_its_oxygens_on_Hf": 0.5}}, "Si_O_Si_bridges": 44, "oxygens_on_one_Si": 8, "O_O_bonds": 0}, "structure_from_the_learned_potentials": {"cell_angstrom": [10.5, 10.5, 30.0], "elements": "Si O Si O O Si Si O Si O O O O Si O Si O O O O Si O Si O O Si Si Si O O O O Si O O Si O O O Si O O O Si O Si O O O O O O O Si Si O O O O O O O Si Si Si O Si O O Si O O Hf Hf Hf Hf Hf O O O Hf Hf O Hf Hf O O O O O O Hf O O O O O O Hf Hf O Hf O O O O O O Hf O O O Hf O Hf O Hf Hf O O O O O Hf O Hf O O O O O Hf Hf O Hf Hf O O O O O O O O O P O O O O O O P O P O O O O O Ba P O O O O P Ba P", "tags": "1111001010010000000001011110000101010010101000101011001100011111111100112221222221112211211212121111121211121212221211212212121212211221211121221111111111111111111111111", "positions_angstrom": [[7.855, 5.127, 8.739], [3.27, 1.96, 11.94], [9.774, 8.968, 11.739], [10.457, 9.1, 10.27], [0.617, 8.298, 5.626], [5.634, 7.336, 8.306], [4.014, 3.404, 12.118], [6.863, 6.361, 8.756], [7.85, 8.298, 15.27], [8.092, 10.269, 7.702], [0.619, 5.64, 5.762], [4.945, 7.934, 9.649], [3.835, 1.949, 5.136], [0.667, 4.243, 6.592], [4.625, 6.351, 7.48], [8.202, 0.136, 6.108], [4.425, 3.103, 7.377], [7.179, 9.641, 5.296], [0.771, 4.534, 8.19], [8.822, 2.155, 8.336], [4.677, 1.736, 8.215], [5.58, 3.57, 11.684], [8.435, 2.931, 6.969], [2.422, 8.707, 9.351], [3.888, 3.643, 13.713], [2.245, 5.935, 11.497], [3.166, 0.896, 10.712], [1.352, 7.004, 6.222], [7.817, 1.752, 5.985], [5.42, 7.312, 5.134], [9.778, 3.491, 6.269], [9.114, 7.467, 11.926], [3.579, 0.453, 5.778], [8.081, 2.56, 12.004], [2.006, 3.444, 6.159], [3.619, 8.469, 10.405], [9.753, 10.49, 5.627], [1.272, 7.04, 7.855], [3.134, 7.291, 11.446], [5.799, 8.831, 5.7], [3.841, 9.943, 11.086], [2.869, 7.014, 5.673], [0.38, 9.141, 12.996], [7.788, 0.97, 8.75], [6.238, 1.427, 8.539], [0.658, 9.84, 6.124], [7.611, 4.222, 10.044], [2.009, 0.063, 5.569], [9.322, 5.9, 8.81], [0.725, 9.852, 7.732], [7.75, 0.612, 10.282], [6.598, 0.768, 12.984], [3.978, 0.544, 7.356], [3.627, 3.347, 5.981], [8.454, 6.421, 12.988], [1.68, 0.569, 10.078], [5.976, 8.555, 7.293], [4.214, 4.76, 5.382], [7.401, 4.099, 7.492], [7.558, 7.251, 14.059], [1.527, 5.861, 13.011], [3.944, 1.788, 9.623], [7.191, 3.852, 11.545], [0.465, 5.962, 8.844], [7.694, 0.862, 11.889], [3.138, 4.592, 11.396], [1.155, 9.712, 9.306], [7.578, 5.189, 12.43], [4.566, 9.791, 5.218], [4.319, 6.324, 5.878], [8.764, 10.12, 12.147], [1.077, 6.023, 10.36], [6.894, 4.405, 23.334], [9.482, 2.652, 24.433], [4.231, 9.654, 24.425], [2.431, 4.106, 19.181], [9.484, 9.652, 24.43], [8.335, 0.905, 24.858], [5.485, 6.153, 22.85], [2.764, 6.154, 23.045], [1.648, 4.405, 23.336], [7.961, 4.748, 19.456], [7.17, 6.606, 19.231], [10.337, 2.752, 20.735], [9.481, 6.151, 24.432], [5.526, 4.408, 24.809], [9.448, 0.952, 20.878], [9.525, 4.658, 20.843], [0.275, 7.907, 24.799], [1.873, 6.094, 19.148], [9.02, 0.73, 17.469], [1.648, 7.905, 23.329], [9.826, 6.112, 18.568], [8.334, 4.405, 24.86], [4.602, 9.385, 16.749], [0.274, 4.4, 24.806], [8.596, 9.557, 19.624], [6.673, 4.194, 20.931], [0.933, 6.769, 17.452], [2.446, 0.835, 19.643], [1.488, 0.789, 21.29], [6.897, 7.9, 23.33], [3.843, 5.532, 15.379], [2.761, 2.657, 23.049], [5.836, 1.113, 16.373], [0.956, 9.764, 15.374], [8.787, 2.812, 19.344], [0.236, 2.647, 22.85], [5.557, 2.558, 20.764], [8.015, 6.151, 23.039], [9.461, 7.633, 20.598], [5.482, 2.663, 22.849], [6.898, 0.905, 23.331], [2.761, 9.655, 23.037], [10.337, 9.535, 20.814], [5.524, 0.906, 24.798], [7.967, 0.932, 19.309], [5.434, 3.066, 17.393], [8.335, 7.898, 24.858], [6.923, 4.271, 17.776], [8.01, 2.656, 23.044], [3.084, 7.908, 24.856], [6.751, 1.051, 21.152], [4.232, 2.656, 24.435], [1.35, 8.003, 21.225], [1.645, 0.904, 23.331], [10.021, 0.854, 14.09], [3.084, 0.903, 24.856], [1.305, 4.465, 17.261], [0.233, 9.656, 22.845], [5.525, 7.905, 24.802], [8.583, 7.838, 18.622], [0.312, 0.087, 17.186], [3.084, 4.408, 24.866], [4.233, 6.155, 24.435], [0.406, 6.252, 20.707], [5.484, 9.65, 22.842], [6.72, 9.827, 17.984], [1.57, 4.33, 21.058], [3.765, 9.696, 19.173], [0.24, 6.15, 22.852], [0.807, 10.165, 19.119], [0.275, 0.9, 24.804], [8.007, 9.652, 23.048], [5.789, 3.913, 15.396], [10.413, 9.934, 14.284], [3.676, 3.101, 16.169], [2.554, 0.241, 17.382], [6.115, 1.921, 18.89], [2.66, 8.126, 17.445], [4.295, 4.324, 18.513], [3.626, 2.409, 20.117], [6.024, 10.151, 16.699], [6.642, 9.442, 15.448], [0.472, 3.546, 16.291], [9.692, 5.628, 13.774], [1.202, 2.453, 19.162], [0.989, 4.12, 14.762], [9.163, 9.118, 14.834], [0.839, 2.093, 16.402], [7.921, 2.197, 14.869], [4.247, 4.105, 15.148], [7.847, 7.533, 16.658], [0.86, 6.551, 15.374], [9.524, 3.88, 16.277], [10.345, 8.443, 17.504], [0.666, 5.564, 14.252], [5.352, 6.532, 17.335], [3.332, 9.457, 17.727]]}, "structure_after_r2SCAN": {"cell_angstrom": [10.5, 10.5, 30.0], "elements": "Si O Si O O Si Si O Si O O O O Si O Si O O O O Si O Si O O Si Si Si O O O O Si O O Si O O O Si O O O Si O Si O O O O O O O Si Si O O O O O O O Si Si Si O Si O O Si O O Hf Hf Hf Hf Hf O O O Hf Hf O Hf Hf O O O O O O Hf O O O O O O Hf Hf O Hf O O O O O O Hf O O O Hf O Hf O Hf Hf O O O O O Hf O Hf O O O O O Hf Hf O Hf Hf O O O O O O O O O P O O O O O O P O P O O O O O Ba P O O O O P Ba P", "tags": "1111001010010000000001011110000101010010101000101011001100011111111100112221222221112211211212121111121211121212221211212212121212211221211121221111111111111111111111111", "positions_angstrom": [[7.869, 5.134, 8.738], [3.344, 2.0, 11.963], [9.91, 8.888, 11.665], [10.553, 8.992, 10.176], [0.617, 8.298, 5.626], [5.634, 7.336, 8.306], [4.14, 3.427, 12.134], [6.863, 6.361, 8.756], [8.176, 8.242, 15.207], [8.092, 10.269, 7.702], [0.619, 5.64, 5.762], [5.016, 7.979, 9.65], [3.835, 1.949, 5.136], [0.667, 4.243, 6.592], [4.625, 6.351, 7.48], [8.202, 0.136, 6.108], [4.425, 3.103, 7.377], [7.179, 9.641, 5.296], [0.771, 4.534, 8.19], [8.822, 2.155, 8.336], [4.677, 1.736, 8.215], [5.709, 3.499, 11.689], [8.435, 2.931, 6.969], [2.541, 8.767, 9.264], [4.048, 3.758, 13.716], [2.376, 5.927, 11.423], [3.189, 0.928, 10.74], [1.352, 7.004, 6.222], [7.817, 1.752, 5.985], [5.42, 7.312, 5.134], [9.778, 3.491, 6.269], [9.292, 7.377, 11.891], [3.579, 0.453, 5.778], [8.238, 2.502, 11.93], [2.006, 3.444, 6.159], [3.681, 8.52, 10.38], [9.753, 10.49, 5.627], [1.272, 7.04, 7.855], [3.191, 7.32, 11.376], [5.799, 8.831, 5.7], [3.881, 9.978, 11.091], [2.869, 7.014, 5.673], [0.614, 9.128, 12.802], [7.788, 0.97, 8.75], [6.238, 1.427, 8.539], [0.658, 9.84, 6.124], [7.655, 4.204, 10.024], [2.009, 0.063, 5.569], [9.336, 5.912, 8.817], [0.725, 9.852, 7.732], [7.765, 0.573, 10.267], [6.78, 0.744, 13.01], [3.978, 0.544, 7.356], [3.627, 3.347, 5.981], [8.63, 6.34, 12.961], [1.702, 0.559, 10.109], [5.976, 8.555, 7.293], [4.214, 4.76, 5.382], [7.401, 4.099, 7.492], [7.764, 7.181, 14.039], [1.687, 5.851, 12.924], [3.938, 1.802, 9.616], [7.314, 3.79, 11.533], [0.482, 5.962, 8.848], [7.828, 0.802, 11.874], [3.312, 4.613, 11.336], [1.226, 9.711, 9.28], [7.738, 5.117, 12.413], [4.566, 9.791, 5.218], [4.319, 6.324, 5.878], [8.882, 10.027, 12.05], [1.171, 5.982, 10.326], [7.461, 4.407, 23.188], [10.048, 2.654, 24.287], [4.798, 9.656, 24.28], [2.896, 4.089, 19.012], [10.05, 9.653, 24.284], [8.901, 0.907, 24.712], [6.052, 6.154, 22.704], [3.33, 6.156, 22.899], [2.214, 4.407, 23.191], [8.498, 4.753, 19.276], [7.654, 6.609, 19.202], [10.844, 2.76, 20.6], [10.047, 6.152, 24.286], [6.092, 4.409, 24.663], [9.956, 0.967, 20.761], [10.055, 4.666, 20.697], [0.841, 7.909, 24.653], [2.335, 6.082, 18.962], [9.425, 0.685, 17.329], [2.214, 7.907, 23.183], [10.233, 6.093, 18.404], [8.9, 4.407, 24.715], [5.019, 9.393, 16.526], [0.841, 4.402, 24.661], [9.037, 9.56, 19.553], [7.22, 4.175, 20.779], [1.331, 6.75, 17.303], [2.928, 0.81, 19.466], [2.034, 0.75, 21.134], [7.463, 7.902, 23.185], [4.179, 5.561, 15.467], [3.327, 2.659, 22.903], [6.235, 1.14, 16.29], [1.306, 9.748, 15.167], [9.311, 2.81, 19.19], [0.803, 2.649, 22.705], [6.052, 2.582, 20.634], [8.582, 6.152, 22.893], [10.005, 7.639, 20.44], [6.048, 2.665, 22.704], [7.464, 0.906, 23.185], [3.327, 9.657, 22.892], [10.838, 9.55, 20.686], [6.09, 0.908, 24.652], [8.449, 0.945, 19.216], [5.894, 3.117, 17.31], [8.901, 7.899, 24.712], [7.367, 4.341, 17.617], [8.576, 2.658, 22.898], [3.651, 7.91, 24.71], [7.251, 1.074, 21.01], [4.798, 2.658, 24.289], [1.884, 8.006, 21.074], [2.212, 0.906, 23.185], [10.179, 0.729, 13.996], [3.651, 0.905, 24.711], [1.678, 4.436, 17.127], [0.8, 9.658, 22.699], [6.092, 7.907, 24.656], [9.024, 7.854, 18.532], [0.713, 0.064, 17.027], [3.65, 4.41, 24.72], [4.799, 6.157, 24.289], [0.944, 6.263, 20.583], [6.05, 9.652, 22.696], [7.071, 9.829, 17.898], [2.112, 4.329, 20.9], [4.192, 9.651, 18.93], [0.806, 6.152, 22.706], [1.239, 10.196, 18.955], [0.841, 0.902, 24.659], [8.574, 9.654, 22.903], [6.098, 3.911, 15.25], [10.69, 9.842, 14.152], [4.043, 3.119, 16.181], [2.963, 0.231, 17.158], [6.656, 1.987, 18.765], [3.062, 8.122, 17.206], [4.786, 4.367, 18.47], [4.137, 2.355, 19.899], [6.436, 10.176, 16.589], [7.126, 9.517, 15.349], [0.81, 3.52, 16.201], [9.876, 5.518, 13.709], [1.684, 2.434, 19.018], [1.249, 4.084, 14.643], [9.574, 8.87, 14.703], [1.19, 2.069, 16.242], [8.262, 2.237, 14.802], [4.554, 4.144, 15.147], [8.182, 7.528, 16.616], [1.064, 6.517, 15.261], [9.867, 3.859, 16.248], [10.766, 8.434, 17.378], [0.858, 5.514, 14.164], [5.707, 6.617, 17.483], [3.738, 9.45, 17.485]]}, "run_times": ["melt and quench of 2 cells with the learned potential PET-MAD, 64 runs (169 atoms): 2,009 to 7,471 s each on 4 vCPUs (AMD EPYC, Intel Xeon).", "r²SCAN relaxation, 128 runs (169 atoms): 152 to 1,384 s each on 16 vCPUs (AMD EPYC, Intel Xeon).", "HSE06 single point, 4 runs (169 atoms): 619 to 763 s each on 16 vCPUs (AMD EPYC)."]}